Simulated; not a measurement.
{"formula": "BaGa2B2O7", "space_group": "Cmcm", "property": "phonon spectrum", "method": {"name": "harmonic phonons by finite displacements in r²SCAN", "program": "The DFT code for the forces and phonopy 4.13 for the interpolation, with our own scripts for the force constants and sums", "known_error": "In our tests of r²SCAN on insulators without moments, the highest optical frequency at Γ, without any longitudinal shift, was typically 1.3% from the measured one (91 crystals) and the entropy at 298 K 1.2% (62), with nine in ten within about 6 and 4%, but one soft polar mode was 30% too low."}, "notes": ["The force constants are from frozen waves at 6 distinct wavevectors, on a superlattice that is at least 11 Å across.", "The LO–TO splitting is from Born charges and ε∞ found by perturbation theory with r²SCAN.", "The optical frequencies at Γ are without the shift of the longitudinal modes.", "The sums over the modes are given whether or not the crystal survives to each temperature, and leave out anharmonicity and thermal expansion.", "An instability between the calculated wavevectors could be missed, as could a weak one to a uniform strain.", "The Debye temperature is that of a Debye spectrum with the same mean frequency, and can lie far from the usual one, which rests on the sound waves.", "The dispersion's lines are in the reciprocal axes of the conventional cell, and run from Γ up to the wave that doubles the primitive cell. A point with * is interpolated, which is least sure for the lowest branches, and can make a real mode imaginary. At ζ = 0 the longitudinal modes have their shift for that direction.", "Wavevectors q are in the reciprocal axes of the conventional cell.", "The remaining notes are on the crystal's structure and ground state.", "The gap in r²SCAN is typically 20 to 30% too narrow, by our tests."], "structure": {"cell": {"a": 11.707, "b": 8.73, "c": 5.81}, "sites": [["Ba", "4c", 0, 0.195, 0.25], ["Ga", "8g", 0.2085, 0.9191, 0.25], ["B", "8g", 0.1114, 0.6067, 0.25], ["O", "4c", 0, 0.6662, 0.25], ["O", "8e", 0.1336, 0, 0], ["O", "8g", 0.1336, 0.4531, 0.25], ["O", "8g", 0.1989, 0.7082, 0.25]], "relaxed_in": "r²SCAN", "starting_structure": "a measured one from the Crystallography Open Database"}, "values": {"has_imaginary_modes": false, "highest_frequency_cm-1": 1443, "optical_frequencies_at_gamma_cm-1": [57, 76, 85, 86, 102, 107, 120, 124, 127, 130, 130, 141, 144, 153, 162, 173, 174, 194, 194, 195, 197, 208, 247, 272, 276, 293, 301, 307, 313, 314, 327, 331, 339, 433, 441, 455, 460, 470, 477, 485, 486, 491, 526, 585, 595, 653, 654, 657, 668, 683, 698, 702, 708, 722, 725, 752, 764, 860, 863, 1023, 1028, 1229, 1244, 1302, 1318, 1333, 1360, 1364, 1386], "highest_longitudinal_frequency_at_gamma_cm-1": 1443, "frequencies_at_zone_boundary_cm-1": {"q = (1/2, 1/2, 0)": [38, 56, 57, 70, 83, 84, 86, 109, 113, 117, 128, 130, 135, 146, 146, 150, 160, 170, 178, 178, 188, 192, 192, 197, 224, 229, 277, 286, 288, 291, 308, 310, 311, 318, 338, 376, 429, 435, 457, 460, 463, 485, 486, 493, 510, 531, 584, 595, 653, 654, 658, 666, 683, 698, 703, 710, 725, 726, 752, 763, 859, 863, 1030, 1035, 1236, 1262, 1301, 1315, 1344, 1374, 1382, 1430], "q = (1, 0, 0)": [50, 52, 59, 73, 84, 94, 106, 108, 110, 123, 124, 141, 146, 160, 161, 162, 165, 166, 180, 181, 184, 186, 208, 216, 217, 243, 253, 272, 275, 301, 305, 307, 309, 319, 329, 372, 417, 436, 461, 461, 472, 479, 484, 491, 492, 564, 575, 591, 649, 656, 660, 666, 683, 698, 700, 712, 715, 734, 753, 755, 855, 867, 1038, 1043, 1239, 1307, 1312, 1314, 1317, 1345, 1398, 1408], "q = (0, 0, 1/2)": [55, 55, 62, 62, 91, 91, 103, 103, 110, 110, 133, 133, 134, 134, 149, 149, 160, 160, 185, 185, 186, 186, 218, 218, 256, 256, 272, 272, 284, 284, 312, 312, 326, 326, 331, 331, 435, 435, 463, 463, 468, 468, 485, 485, 506, 506, 588, 588, 674, 674, 686, 686, 696, 696, 720, 720, 734, 734, 760, 760, 861, 861, 1026, 1026, 1237, 1237, 1310, 1310, 1342, 1342, 1369, 1369], "q = (1/2, 1/2, 1/2)": [63, 63, 73, 73, 91, 91, 107, 107, 112, 112, 122, 122, 145, 145, 170, 170, 176, 176, 181, 181, 201, 201, 202, 202, 255, 255, 261, 261, 284, 284, 305, 305, 324, 324, 346, 346, 431, 431, 459, 459, 470, 470, 490, 490, 508, 508, 585, 585, 675, 675, 686, 686, 701, 701, 720, 720, 725, 725, 744, 744, 860, 860, 1033, 1033, 1249, 1249, 1306, 1306, 1351, 1351, 1376, 1376], "q = (1, 0, 1/2)": [76, 76, 85, 85, 97, 97, 103, 103, 121, 121, 152, 152, 154, 154, 161, 161, 169, 169, 184, 184, 197, 197, 215, 215, 258, 258, 261, 261, 265, 265, 313, 313, 314, 314, 345, 345, 425, 425, 465, 465, 466, 466, 490, 490, 511, 511, 581, 581, 676, 676, 687, 687, 701, 701, 716, 716, 730, 730, 734, 734, 860, 860, 1040, 1040, 1269, 1269, 1304, 1304, 1323, 1323, 1392, 1392]}, "dispersion_cm-1": {"(ζ, 0, 0)": {"ζ = 0": [0, 0, 0, 57, 76, 85, 86, 102, 120, 124, 127, 127, 129, 130, 141, 144, 153, 162, 173, 174, 194, 195, 197, 206, 209, 247, 272, 276, 293, 303, 307, 313, 314, 327, 331, 339, 433, 451, 455, 460, 470, 485, 486, 491, 520, 526, 585, 606, 653, 654, 657, 668, 683, 698, 702, 708, 722, 742, 752, 764, 860, 863, 1028, 1028, 1229, 1302, 1318, 1333, 1343, 1360, 1373, 1386], "ζ = 1/2*": [27, 47, 59, 77, 78, 80, 85, 109, 118, 124, 124, 130, 145, 145, 152, 152, 155, 164, 168, 177, 188, 189, 204, 211, 212, 245, 267, 272, 288, 297, 307, 310, 313, 324, 325, 361, 424, 443, 458, 460, 467, 485, 486, 490, 505, 544, 581, 602, 651, 655, 659, 667, 683, 698, 700, 710, 721, 736, 751, 760, 858, 865, 1032, 1036, 1232, 1304, 1316, 1324, 1331, 1351, 1388, 1398], "ζ = 1": [50, 52, 59, 73, 84, 94, 106, 108, 110, 123, 124, 141, 146, 160, 161, 162, 165, 166, 180, 181, 184, 186, 208, 216, 217, 243, 253, 272, 275, 301, 305, 307, 309, 319, 329, 372, 417, 436, 461, 461, 472, 479, 484, 491, 492, 564, 575, 591, 649, 656, 660, 666, 683, 698, 700, 712, 715, 734, 753, 755, 855, 867, 1038, 1043, 1239, 1307, 1312, 1314, 1317, 1345, 1398, 1408]}, "(0, ζ, 0)": {"ζ = 0": [0, 0, 0, 57, 76, 85, 86, 102, 107, 120, 127, 128, 129, 130, 141, 144, 153, 162, 173, 178, 194, 194, 195, 197, 209, 247, 272, 276, 293, 301, 307, 314, 314, 327, 331, 419, 433, 441, 455, 460, 477, 485, 486, 489, 491, 526, 585, 595, 653, 654, 657, 668, 683, 698, 702, 709, 722, 725, 752, 770, 863, 864, 1023, 1028, 1229, 1244, 1302, 1318, 1360, 1364, 1386, 1443], "ζ = 1/2*": [37, 51, 57, 69, 82, 84, 101, 111, 113, 117, 128, 130, 137, 145, 148, 155, 159, 161, 172, 178, 188, 191, 193, 197, 224, 229, 272, 285, 289, 291, 306, 312, 315, 326, 332, 392, 427, 436, 457, 460, 476, 478, 485, 488, 498, 541, 580, 592, 652, 656, 657, 666, 683, 698, 702, 710, 721, 728, 752, 763, 858, 866, 1031, 1036, 1236, 1263, 1299, 1314, 1342, 1378, 1380, 1432], "ζ = 1": [50, 52, 59, 73, 84, 94, 106, 108, 110, 123, 124, 141, 146, 160, 161, 162, 165, 166, 180, 181, 184, 186, 208, 216, 217, 243, 253, 272, 275, 301, 305, 307, 309, 319, 329, 372, 417, 436, 461, 461, 472, 479, 484, 491, 492, 564, 575, 591, 649, 656, 660, 666, 683, 698, 700, 712, 715, 734, 753, 755, 855, 867, 1038, 1043, 1239, 1307, 1312, 1314, 1317, 1345, 1398, 1408]}, "(0, 0, ζ)": {"ζ = 0": [0, 0, 0, 57, 76, 85, 101, 102, 107, 120, 124, 127, 129, 136, 141, 144, 153, 169, 173, 174, 194, 194, 197, 209, 210, 247, 276, 293, 301, 307, 307, 313, 314, 327, 331, 339, 433, 441, 455, 460, 470, 477, 485, 486, 491, 526, 585, 595, 653, 657, 667, 683, 698, 702, 708, 722, 725, 752, 758, 764, 860, 863, 1023, 1028, 1229, 1244, 1302, 1318, 1333, 1360, 1364, 1386], "ζ = 1/4*": [28, 31, 65, 72, 89, 89, 95, 104, 105, 112, 119, 130, 132, 139, 147, 151, 152, 162, 180, 184, 185, 192, 203, 219, 230, 240, 277, 283, 294, 304, 309, 314, 315, 328, 331, 336, 433, 439, 457, 463, 468, 474, 483, 488, 493, 520, 585, 592, 662, 671, 675, 681, 693, 702, 714, 721, 726, 747, 758, 762, 860, 862, 1024, 1028, 1232, 1242, 1304, 1317, 1333, 1354, 1364, 1380], "ζ = 1/2": [55, 55, 62, 62, 91, 91, 103, 103, 110, 110, 133, 133, 134, 134, 149, 149, 160, 160, 185, 185, 186, 186, 218, 218, 256, 256, 272, 272, 284, 284, 312, 312, 326, 326, 331, 331, 435, 435, 463, 463, 468, 468, 485, 485, 506, 506, 588, 588, 674, 674, 686, 686, 696, 696, 720, 720, 734, 734, 760, 760, 861, 861, 1026, 1026, 1237, 1237, 1310, 1310, 1342, 1342, 1369, 1369]}}, "density_of_states": {"bin_width_cm-1": 100, "percent_of_modes": [9, 22, 11, 8, 12, 5, 8, 9, 3, 0, 3, 0, 3, 8, 1]}, "mean_frequency_cm-1": 493, "mean_frequency_by_element_cm-1": {"Ba": 100, "Ga": 250, "B": 901, "O": 502}, "debye_temperature_of_the_mean_frequency_K": 946, "widest_gap_cm-1": 186, "branch_groups": [{"branches": 46, "range_cm-1": [0, 564], "kinetic_energy_percent": {"O": 57, "Ga": 25, "Ba": 13}}, {"branches": 2, "range_cm-1": [575, 606], "kinetic_energy_percent": {"O": 79, "B": 11}}, {"branches": 12, "range_cm-1": [649, 770], "kinetic_energy_percent": {"O": 67, "B": 29}}, {"branches": 2, "range_cm-1": [855, 867], "kinetic_energy_percent": {"O": 82, "B": 17}}, {"branches": 2, "range_cm-1": [1023, 1043], "kinetic_energy_percent": {"O": 95}}, {"branches": 8, "range_cm-1": [1229, 1443], "kinetic_energy_percent": {"B": 69, "O": 31}}], "zero_point_energy_meV_per_atom": 91.7, "vibrational_free_energy_meV_per_atom": {"50 K": 91, "100 K": 90, "200 K": 81, "298 K": 65, "600 K": -13, "1000 K": -169}, "vibrational_entropy_J_per_K_mol_atoms": {"50 K": 1.5, "100 K": 5.1, "200 K": 12.1, "298 K": 18.0, "600 K": 31.3, "1000 K": 42.9}, "isochoric_heat_capacity_J_per_K_mol_atoms": {"50 K": 3.2, "100 K": 7.4, "200 K": 12.9, "298 K": 16.4, "600 K": 21.4, "1000 K": 23.4}, "isochoric_specific_heat_at_298_K_J_per_g_K": 0.479, "mean_on_site_force_constant_N_per_m": {"Ba": 100, "Ga": 374, "B": 634, "O": 337}, "rms_displacement_along_one_axis_at_298_K_Å": {"Ba": 0.092, "Ga": 0.079, "B": 0.087, "O": 0.1}, "rms_displacement_along_one_axis_at_0_K_Å": {"Ba": 0.038, "Ga": 0.038, "B": 0.054, "O": 0.059}, "rms_displacement_by_axis_at_298_K_Å": {"Ba": {"a": 0.099, "b": 0.075, "c": 0.1}, "Ga": {"a": 0.072, "b": 0.079, "c": 0.087}, "B": {"a": 0.076, "b": 0.074, "c": 0.107}, "O": {"a": 0.081, "b": 0.086, "c": 0.126}}}, "ground_state": {"method": "r²SCAN", "program": "dft", "energy_above_hull_meV_per_atom": 0, "magnetic_order": "none"}, "notes_on_the_results": {"notes": ["The zone's boundary is listed only where a wave doubles the cell. The softest mode there has 42% of its kinetic energy on Ba, 38% on Ga and 18% on O, and moves the atoms mostly along c."]}, "run_times": {"this_property": ["r²SCAN single point (24 atoms, 48 k-points): 34 s on 4 vCPUs (Intel Xeon).", "r²SCAN single point, 97 runs: from 9 s (24 atoms, 48 k-points) to 29 s (48 atoms, 24 k-points) on 16 vCPUs (AMD EPYC), summing to 28 min.", "r²SCAN DFPT permittivity and Born charges with their ground state (24 atoms, 36 k-points, further k-points of its own for the field's response): 26 s on 4 vCPUs (AMD EPYC 9R45).", "phonopy, phonon spectrum and thermal properties from given force constants (24 atoms): 5 s on 4 vCPUs (AMD EPYC).", "phonopy, phonon density of states from given force constants (24 atoms): 3 s on 4 vCPUs (AMD EPYC).", "phonopy, phonon dispersion from given force constants (24 atoms): 2 s on 4 vCPUs (AMD EPYC).", "Together these used 7.5 vCPU-hours."]}}